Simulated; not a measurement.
{"formula": "CaTa4O11", "space_group": "P6_322", "property": "refractive index and optical absorption", "method": {"name": "r²SCAN by independent particles, moved to HSE06's gap, without excitons, local fields, phonons or spin–orbit coupling", "program": "dft", "known_error": "In our tests on 54 crystals with direct gaps over 1.2 eV, it missed the refractive index measured below the gap by 3% on average, while Abbe numbers were about a quarter too high, and absorption near the edge was often only half the measured."}, "notes": ["The onsets share the error of HSE06's gap. In our tests on 35 oxides of early transition metals to which it gave over 4 eV, HSE06's gap was always wider than the measured one, mostly an edge of absorption, by 1.0 eV on average.", "Coordinates of k are in the reciprocal axes of the conventional cell.", "The remaining notes are on the crystal's structure and ground state.", "In a wide-gap oxide of Ti, V, Nb, Ta, Mo or W, the gap in r²SCAN is typically 0 to 15% below the measured edge of absorption, by our tests.", "With spin–orbit coupling a gap in r²SCAN is usually too narrow, so it needn't be nearer the real one than the gap without."], "caution": "Some of these results are doubtful; see the notes after them.", "values": {"refractive_index_at_long_wavelengths": 2.08, "electronic_permittivity": 4.34, "refractive_index_at_589_nm": 2.13, "refractive_index_at_589_nm_by_polarisation": {"across c": 2.11, "along c": 2.18}, "birefringence_at_long_wavelengths": 0.06, "birefringence_at_589_nm": 0.068, "abbe_number": 30, "onset_of_direct_absorption_at_1_per_μm_eV": 5.23, "onset_above_band_gap_eV": 0.08, "onset_of_direct_absorption_at_10_per_μm_eV": 5.42, "direct_absorption_at_589_nm_per_μm": 0, "efficiency_of_an_ideal_solar_cell_0.5_μm_thick_by_direct_absorption_percent": 0.0}, "structure": {"cell": {"a": 6.221, "c": 12.287}, "sites": [["Ca", "2c", "1/3", "2/3", 0.25], ["Ta", "2d", "1/3", "2/3", 0.75], ["Ta", "6g", 0.6415, 0, 0], ["O", "4f", "1/3", "2/3", 0.034], ["O", "6g", 0.2457, 0, 0], ["O", "12i", 0.0545, 0.4343, 0.6557]], "relaxed_in": "r²SCAN", "starting_structure": "a measured one from the Crystallography Open Database"}, "ground_state": {"method": "r²SCAN", "program": "dft", "energy_above_hull_meV_per_atom": 0, "magnetic_order": "none"}, "notes_on_the_results": {"notes": ["Every transition is moved up by 1.06 eV, which makes the least direct gap 5.22 eV, as in HSE06. The band gap in HSE06 is 5.15 eV, and without phonons nothing is absorbed between the two.", "The transition across r²SCAN's least direct gap, at a point near k = (0, 0, 0.25), is weak: its Kane energy 2|p|²/m is 0.33 eV, as a mean over polarisations (0.01 across c and 0.98 along c). That is summed over the 2 transitions within about 0.03 eV of the lowest. The first transition at that point whose mean Kane energy is 1 eV or more lies 0.45 eV higher.", "The polarisations' onsets lie close together: their spread, from where one reaches 1 per μm to where all do, is 0.04 eV.", "Up to 12 eV, the mean ε₂, smoothed, has peaks of 8.0 at 6.3 eV and 4.0 at 9.4 eV.", "Spin–orbit coupling, which is left out, narrows the least direct gap by 0.13 eV, and may move the onsets by as much."]}, "run_times": {"this_property": ["HSE06 single point with band energies (32 atoms, 18 k-points, bands at 2 k-points): 62 s on 16 vCPUs (AMD EPYC).", "r²SCAN single point with independent-particle optics, 2 runs (32 atoms, 75 k-points): 37 s (1 k-point for the optics, 104 empty bands) and 11 min (141 empty bands) on 4 vCPUs (AMD EPYC).", "Together these used 62 vCPU-minutes."]}}